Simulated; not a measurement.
{"formula": "Bi2Pt2O7", "space_group": "Fd-3m", "property": "point defect", "of": {"defect": "Bi on Pt's site"}, "method": {"name": "HSE06 supercell at one k-point, with the atoms held where r²SCAN left them after a search in PBEsol, and corrected for its size", "program": "VASP 6.6.1, with our DFT code for the band gap and the permittivities, and pydefect 0.10.1 for the correction"}, "notes": ["Charges from +1 to −1 were calculated, in a supercell of 88 atoms whose images lie 10.4 Å apart. There, at one mean-value k-point, away from Γ, VASP relaxed nine defect structures with PBEsol, and then, with r²SCAN, the best at each charge that the defect held. A relaxation stops, often at its first step in the second functional, once it is predicted to gain under 4 meV more in the first or 8 meV in the second, and that gain is counted. One that runs out of steps may have up to 50 meV left. The size correction (after Kumagai and Oba) uses a static permittivity of 34.", "Only the nearest neighbours are listed, so longer bonds may be left out.", "The remaining notes are on the crystal's structure and ground state.", "The ground state's two gaps alone don't show whether spin–orbit coupling has inverted the bands.", "With spin–orbit coupling a gap in r²SCAN is usually too narrow, unless the bands are inverted, so it needn't be nearer the real one than the gap without."], "caution": "Some of these results are doubtful; see the notes after them.", "structure": {"origin_choice": 2, "cell": {"a": 10.423}, "sites": [["Bi", "16c", 0, 0, 0], ["Pt", "16d", 0.5, 0.5, 0.5], ["O", "8a", 0.125, 0.125, 0.125], ["O", "48f", 0.4183, 0.125, 0.125]], "relaxed_in": "r²SCAN", "starting_structure": "a calculated one from the Materials Project"}, "values": {"host_band_gap_eV": 2.09, "stable_charges": [1, 0, -1], "transition_levels": [{"charges": "+1/0", "above_valence_band_eV": 0.84, "below_conduction_band_eV": 1.25}, {"charges": "0/-1", "above_valence_band_eV": 0.87, "below_conduction_band_eV": 1.22}]}, "ground_state": {"method": "r²SCAN", "program": "our DFT code", "energy_above_hull_meV_per_atom": 11, "magnetic_order": "none"}, "notes_on_the_results": {"notes": ["VASP then ran HSE06 on three of the defect's structures and on the perfect cell, with the atoms held. Those are the states that were stable in r²SCAN or might become so, and the hybrid hasn't tested any other charge. The valence-band top is the perfect cell's highest level, moved by r²SCAN's step from its k-point to the true top, and the gap of 2.1 eV is HSE06's by our DFT code. These values leave out spin–orbit coupling, which narrows the ground state's gap by 0.25 eV.", "As the Fermi level rises through the gap, the defect's charge goes from +1 to 0, then −1. (+1/0) lies 0.84 eV above the valence-band top and 1.25 eV below the conduction-band bottom. (0/−1) lies 0.87 eV above the valence-band top and 1.22 eV below the conduction-band bottom.", "Counting from the valence-band top, the study from r²SCAN's energies, in the same gap, has (+1/0) at 0.97 eV; (0/−1) at 1.05 eV.", "At a charge of +1, it has 6 O at 2.14 Å, where Pt had 6 O at 2.03 Å. At a charge of 0, with one unpaired electron and 79% of the atoms' spin on six O and one Bi, it has 6 O at 2.20 Å, where Pt had 6 O at 2.03 Å. At a charge of −1, it has 6 O at 2.25 Å, where Pt had 6 O at 2.03 Å.", "The charge 0 is stable by only 0.02 eV, which is within this method's error, so it may not be stable at all.", "The remaining notes are on the crystal's structure and ground state.", "In our tests on compounds of Rh, Ir, Pd, Pt or Au with oxygen or a halogen, so narrow a gap in r²SCAN was typically 45 to 65% narrower than HSE06's, which may itself be too wide."], "on_the_method": {"known_error": "This sort of defect wasn't checked systematically, but donors' levels deeper than 0.1 eV were 0.3 eV from measured ones on average, and anion vacancies' 0.5 eV."}}, "run_times": {"this_property": ["Our DFT code, HSE06 single point (22 atoms, 4×4×4 k-mesh): 23 s on 16 vCPUs (AMD EPYC).", "Our DFT code, r²SCAN single point with band energies (22 atoms, 4×4×4 k-mesh, bands at 4 k-points): 14 s on 4 vCPUs (Intel Xeon).", "Our DFT code, r²SCAN DFPT Γ-point phonons, permittivity and Born charges with their ground state (22 atoms, 5×5×5 k-mesh, further k-points of its own for the field's response): 86 s on 16 vCPUs (AMD EPYC).", "Our DFT code, r²SCAN DFPT Γ-point phonons with their ground state (22 atoms, 7×7×7 k-mesh): 2.9 min on 16 vCPUs (AMD EPYC).", "pydefect, finite-size charge corrections, 11 runs: 1 to 3 s each on 4 vCPUs (AMD EPYC), summing to 23 s.", "Its runs, timed or not, include those on the perfect crystal, and the semilocal search for the defect's structures."]}}